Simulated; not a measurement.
{"formula": "Zn2FeRh3O8", "space_group": "R-3m", "property": "phonon spectrum", "method": {"name": "harmonic phonons by finite displacements in r²SCAN+U", "program": "The DFT code for the forces and phonopy 4.13 for the interpolation, with our own scripts for the force constants and sums", "known_error": "In our tests of r²SCAN on magnetic insulators, mostly with a U, the highest optical frequency at Γ, without any longitudinal shift, was typically 1% from the measured one and at worst 35% (17 crystals), and the entropy, which lacks the spins' part, up to 22% too low (4)."}, "notes": ["The force constants are from frozen waves at 6 distinct wavevectors, on a superlattice that is at least 11 Å across.", "Its magnetic state has less symmetry than its space group, as has any distortion that comes with it, which can split modes, and where it makes two kinds of one named point, the softer is listed.", "The LO–TO splitting is from Born charges and ε∞ found by perturbation theory with PBEsol+U, on the crystal as relaxed in PBEsol+U, with a U of 3.5 eV on Fe, so the longitudinal modes and the highest frequency are less sure than the rest.", "The sums over the modes are given whether or not the crystal survives to each temperature, and leave out anharmonicity, thermal expansion and the spins' part.", "An instability between the calculated wavevectors could be missed, as could a weak one to a uniform strain.", "The Debye temperature is that of a Debye spectrum with the same mean frequency, and can lie far from the usual one, which rests on the sound waves.", "The dispersion's lines are in the reciprocal axes of the conventional cell, and run from Γ up to the wave that doubles the primitive cell. A point with * is interpolated, which is least sure for the lowest branches, and can make a real mode imaginary. At ζ = 0 the longitudinal modes have their shift for that direction. The moments make some equivalent directions unlike. Each line is only one of those, and its indices don't say which.", "Wavevectors q are in the reciprocal axes of the conventional cell.", "The remaining notes are on the crystal's structure and ground state.", "In our tests on oxides, the gap in r²SCAN with a U missed measured ones by 0.5 eV on average, and was about as often too wide as too narrow.", "r²SCAN+U can choose the wrong magnetic order, or give one to a crystal that really has none."], "values": {"has_imaginary_modes": false, "highest_frequency_cm-1": 647, "optical_frequencies_at_gamma_cm-1": [148, 151, 152, 167, 172, 172, 174, 174, 179, 240, 240, 241, 301, 301, 351, 377, 377, 451, 452, 467, 467, 468, 483, 485, 491, 491, 491, 508, 508, 529, 529, 551, 568, 568, 573, 581, 581, 616, 630], "frequencies_at_zone_boundary_cm-1": {"q = (0, 0, 3/2)": [87, 87, 106, 106, 149, 164, 171, 181, 181, 183, 222, 222, 227, 238, 238, 300, 300, 349, 408, 409, 411, 411, 453, 489, 489, 495, 495, 504, 505, 523, 523, 528, 528, 530, 547, 547, 572, 572, 575, 581, 604, 643], "q = (1/2, 0, 1/2)": [89, 92, 119, 127, 129, 137, 158, 167, 187, 200, 207, 209, 231, 232, 239, 252, 254, 323, 389, 400, 420, 446, 453, 458, 462, 487, 498, 504, 505, 514, 527, 535, 535, 547, 557, 564, 566, 574, 594, 597, 607, 647], "q = (0, 1/2, 1)": [104, 114, 123, 135, 139, 156, 163, 169, 202, 210, 212, 213, 223, 228, 234, 251, 253, 316, 392, 412, 432, 435, 454, 455, 477, 489, 494, 501, 511, 518, 521, 529, 540, 545, 546, 547, 574, 578, 593, 595, 607, 620]}, "dispersion_cm-1": {"(ζ, 0, 0)": {"ζ = 0": [0, 0, 0, 148, 152, 167, 171, 172, 173, 174, 174, 179, 240, 241, 242, 301, 303, 351, 377, 377, 452, 453, 467, 467, 468, 483, 485, 491, 491, 491, 508, 508, 529, 551, 564, 568, 568, 573, 581, 615, 616, 630], "ζ = 3/4*": [83, 88, 116, 138, 143, 154, 165, 170, 179, 182, 200, 212, 226, 250, 252, 277, 280, 332, 398, 402, 416, 441, 461, 466, 473, 479, 500, 500, 509, 517, 519, 535, 536, 545, 548, 553, 563, 572, 583, 596, 608, 637], "ζ = 3/2": [104, 114, 123, 135, 139, 156, 163, 169, 202, 210, 212, 213, 223, 228, 234, 251, 253, 316, 392, 412, 432, 435, 454, 455, 477, 489, 494, 501, 511, 518, 521, 529, 540, 545, 546, 547, 574, 578, 593, 595, 607, 620]}, "(ζ, ζ, 0)": {"ζ = 0": [0, 0, 0, 148, 152, 167, 171, 172, 173, 174, 174, 179, 240, 241, 242, 301, 303, 351, 377, 377, 452, 453, 467, 467, 468, 483, 485, 491, 491, 491, 508, 508, 529, 551, 564, 568, 568, 573, 581, 615, 616, 630], "ζ = 1/3*": [110, 115, 117, 129, 133, 151, 168, 168, 183, 188, 206, 216, 227, 236, 238, 249, 282, 285, 397, 398, 425, 444, 451, 462, 472, 478, 494, 508, 512, 516, 521, 530, 537, 551, 554, 558, 571, 572, 593, 599, 603, 634], "ζ = 1/2": [104, 114, 123, 135, 139, 156, 163, 169, 202, 210, 212, 213, 223, 228, 234, 251, 253, 316, 392, 412, 432, 435, 454, 455, 477, 489, 494, 501, 511, 518, 521, 529, 540, 545, 546, 547, 574, 578, 593, 595, 607, 620]}, "(0, 0, ζ)": {"ζ = 0": [0, 0, 0, 150, 151, 152, 167, 172, 172, 174, 174, 179, 240, 240, 294, 301, 301, 366, 377, 377, 451, 452, 467, 467, 483, 485, 491, 491, 491, 508, 508, 523, 529, 529, 551, 568, 568, 581, 581, 597, 616, 630], "ζ = 3/4*": [45, 45, 99, 134, 134, 147, 174, 175, 177, 177, 198, 198, 242, 243, 272, 300, 300, 356, 390, 391, 436, 437, 464, 469, 470, 494, 494, 497, 499, 517, 517, 528, 530, 530, 559, 559, 562, 578, 578, 590, 610, 638], "ζ = 3/2": [87, 87, 106, 106, 149, 164, 171, 181, 181, 183, 222, 222, 227, 238, 238, 300, 300, 349, 408, 409, 411, 411, 453, 489, 489, 495, 495, 504, 505, 523, 523, 528, 528, 530, 547, 547, 572, 572, 575, 581, 604, 643]}}, "density_of_states": {"bin_width_cm-1": 40, "percent_of_modes": [0, 1, 4, 9, 10, 8, 6, 2, 1, 3, 5, 9, 12, 12, 10, 5, 0]}, "mean_frequency_cm-1": 375, "mean_frequency_by_element_cm-1": {"Zn": 182, "Fe": 226, "Rh": 259, "O": 486}, "debye_temperature_of_the_mean_frequency_K": 720, "widest_gap_cm-1": 11, "branch_groups": [{"branches": 18, "range_cm-1": [0, 366], "kinetic_energy_percent": {"Rh": 41, "Zn": 32, "Fe": 15, "O": 12}}, {"branches": 24, "range_cm-1": [377, 647], "kinetic_energy_percent": {"O": 91}}], "zero_point_energy_meV_per_atom": 69.8, "vibrational_free_energy_meV_per_atom": {"50 K": 70, "100 K": 69, "200 K": 61, "298 K": 47, "600 K": -33, "1000 K": -193}, "vibrational_entropy_J_per_K_mol_atoms": {"50 K": 0.8, "100 K": 3.7, "200 K": 10.8, "298 K": 17.4, "600 K": 32.2, "1000 K": 44.3}, "isochoric_heat_capacity_J_per_K_mol_atoms": {"50 K": 2.1, "100 K": 6.6, "200 K": 14.2, "298 K": 18.6, "600 K": 23.0, "1000 K": 24.2}, "isochoric_specific_heat_at_298_K_J_per_g_K": 0.419, "mean_on_site_force_constant_N_per_m": {"Zn": 151, "Fe": 209, "Rh": 514, "O": 236}, "rms_displacement_along_one_axis_at_298_K_Å": {"Zn": 0.075, "Fe": 0.073, "Rh": 0.055, "O": 0.07}, "rms_displacement_along_one_axis_at_0_K_Å": {"Zn": 0.041, "Fe": 0.041, "Rh": 0.029, "O": 0.05}, "rms_displacement_by_axis_at_298_K_Å": {"Zn": {"c": 0.075, "perpendicular to c": 0.075}, "Fe": {"c": 0.07, "perpendicular to c": 0.074}, "Rh": {"c": 0.056, "perpendicular to c": 0.054}, "O": {"c": 0.07, "perpendicular to c": 0.07}}}, "structure": {"cell": {"a": 6.07, "c": 14.383}, "sites": [["Zn", "6c", 0, 0, 0.3792], ["Fe", "3a", 0, 0, 0], ["Rh", "9d", 0.5, 0, 0.5], ["O", "6c", 0, 0, 0.24], ["O", "18h", 0.1539, 0.8461, 0.0856]], "relaxed_in": "r²SCAN+U (U = 2.5 eV on Fe)", "starting_structure": "a guess, made by putting other elements into another crystal's structure, and relaxing or resizing it with learned potentials"}, "ground_state": {"method": "r²SCAN+U", "program": "dft", "energy_above_hull_meV_per_atom": 0, "magnetic_order": "antiferromagnetic"}, "notes_on_the_results": {"notes": ["The optical frequencies at Γ are without the shift of the longitudinal modes, which takes none above the highest.", "The zone's boundary is listed only where a wave doubles the cell. The softest mode there has 65% of its kinetic energy on Rh, 20% on O and 16% on Zn, and moves the atoms mostly perpendicular to c.", "The forces are those of its calculated antiferromagnetic order at 0 K."]}, "run_times": {"this_property": ["r²SCAN+U single point, 121 runs (spin-polarised): from 35 s (28 atoms, 96 k-points) to 2.1 min (56 atoms, 48 k-points) on 16 vCPUs (AMD EPYC), summing to 2.7 h.", "PBEsol+U single point (28 atoms, 36 k-points, spin-polarised): 24 s on 4 vCPUs (AMD EPYC).", "PBEsol+U single point, 2 runs (28 atoms, spin-polarised): 22 s (126 k-points) and 30 s (192 k-points) on 16 vCPUs (AMD EPYC).", "PBEsol+U relaxation (28 atoms, 75 k-points, spin-polarised, 6 steps): 24 s on 16 vCPUs (AMD EPYC).", "PBEsol+U single point with band energies, 3 runs (28 atoms, 126 k-points, spin-polarised): from 29 s (bands at 27 k-points) to 47 s (bands at 150 k-points) on 16 vCPUs (AMD EPYC), summing to 1.8 min.", "PBEsol+U DFPT permittivity and Born charges with their ground state (28 atoms, 72 k-points, further k-points of its own for the field's response, spin-polarised): 2.7 min on 16 vCPUs (AMD EPYC).", "phonopy, phonon spectrum and thermal properties from given force constants (14 atoms): 5 s on 4 vCPUs (AMD EPYC).", "phonopy, phonon density of states from given force constants (14 atoms): 4 s on 4 vCPUs (AMD EPYC).", "phonopy, phonon dispersion from given force constants (14 atoms): 2 s on 4 vCPUs (AMD EPYC).", "Together these used 45 vCPU-hours."]}}